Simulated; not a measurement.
{"formula": "Ba2Bi", "space_group": "I4/mmm", "property": "Bader charges", "method": {"name": "r²SCAN+rVV10, with Bader's analysis of the density", "program": "our DFT code", "known_error": "In our tests on over 100 crystals, our DFT code's and VASP's mean charges of an element differed by 0.01 e in the median, and by about 0.3 e at most, in perchlorates, where our DFT code's match a calculation with all the electrons."}, "notes": ["Sites are numbered by element in the order of the structure's list, and are given only where an element's atoms differ by 0.05 e or more.", "A Bader charge is not an oxidation state: in a salt it's usually smaller, and in an alloy it also counts how the atoms share the space.", "Our own script averages the atoms' charges, and gives any maximum of the density on a bond between two like atoms of a non-metal or metalloid to those atoms.", "Electrons between the atoms, as in an electride, count as an atom's unless the density has a maximum there.", "The values leave out spin–orbit coupling."], "values": {"mean_charges_e": {"Ba": 0.94, "Bi": -1.89}, "charges_of_unlike_sites_e": {"Ba1": 0.67, "Ba2": 1.22}, "mean_basin_volumes_Å3": {"Ba": 35.6, "Bi": 61.7}}, "structure": {"cell": {"a": 5.265, "c": 19.186}, "sites": [["Ba", "4c", 0, 0.5, 0], ["Ba", "4e", 0, 0, 0.1796], ["Bi", "4e", 0, 0, 0.3656]], "relaxed_in": "r²SCAN+rVV10", "starting_structure": "a calculated one from the Materials Project"}, "ground_state": {"method": "r²SCAN+rVV10", "program": "our DFT code", "energy_above_hull_meV_per_atom": 20, "magnetic_order": "none"}, "run_times": {"this_property": ["Our DFT code, r²SCAN+rVV10 single point with Bader charges (6 atoms, 392 k-points): 13 s on 4 vCPUs (AMD EPYC)."]}}